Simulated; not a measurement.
{"formula": "NaH3Se2O6", "space_group": "P2_1/c", "property": "relaxed structure and ground state", "method": {"name": "optB86b-vdW", "program": "VASP 6.6.1", "in_general": "The crystal is relaxed with density functional theory in VASP, a plane-wave PAW code, using optB86b-vdW, a nonlocal van der Waals functional, with spin. DFT starts from a learned potential's guess (PET-MAD or PET-OMat) where that lies near the starting structure, and from the starting structure too where the guess goes far. A few collinear magnetic orders are tried wherever a moment survives, and the relaxation keeps the starting symmetry unless such an order lowers it. All this is at 0 K, for perfectly ordered crystals, without zero-point energy, spin–orbit coupling or a Hubbard U. VASP gives the energies, forces and stresses, and our own optimiser moves the atoms and the cell, with the stress corrected for the finite cutoff.", "caveats": ["In the real crystal, each H lies in one of two places at random. Here a third of them lie midway between those places, and the rest in one of them."]}, "values": {"volume_Å3_per_atom": 11.68, "density_g_per_cm3": 3.32, "formation_energy_eV_per_atom": -1.092, "band_gap_eV": 4.07, "least_direct_gap_eV": 4.26, "magnetic_order": "none"}, "structure": {"cell": {"a": 5.766, "b": 4.77, "c": 11.608, "beta": 118.59}, "sites": [["Na", "2a", 0, 0, 0], ["H", "2b", 0.5, 0, 0], ["H", "4e", 0.272, 0.0399, 0.6689], ["Se", "4e", 0.3251, 0.606, 0.8313], ["O", "4e", 0.1306, 0.7074, 0.1942], ["O", "4e", 0.3386, 0.69, 0.4589], ["O", "4e", 0.3524, 0.2124, 0.6468]], "relaxed_in": "optB86b-vdW", "starting_structure": "a calculated one from the Materials Cloud three-dimensional crystals database, as copied in the data set Massive Atomic Diversity", "before_relaxation": {"space_group": "P2_1/c", "cell": {"a": 5.742, "b": 4.739, "c": 11.572, "beta": 118.09}, "sites": [["Na", "2a", 0, 0, 0], ["H", "2b", 0.5, 0, 0], ["H", "4e", 0.2693, 0.029, 0.672], ["Se", "4e", 0.331, 0.6072, 0.8315], ["O", "4e", 0.1386, 0.7033, 0.1956], ["O", "4e", 0.3416, 0.6914, 0.4582], ["O", "4e", 0.3522, 0.2077, 0.6484]]}}, "notes_on_the_results": {"notes": ["Relaxed NaH₃Se₂O₆: space group P2_1/c, 24 atoms in the primitive cell, 11.68 Å³ per atom, 3.32 g/cm³", "Neighbours: Na has 6 O (2 at 2.37, 2 at 2.40 and 2 at 2.44 Å) [NaO₆ octahedron, angles 82 to 98°]. H1 has 2 O at 1.22 Å (180° apart). H2 has 1 O at 1.04 Å, and faces 1 O at 1.54 Å (O–H···O 175°). Se has 3 O (1 at 1.69, 1 at 1.74 and 1 at 1.82 Å) [SeO₃ trigonal pyramid]. O1 has 1 H at 1.54 Å on another atom, 1 Se at 1.69 Å and 1 Na at 2.44 Å. O2 has 1 H at 1.22 Å, 1 Se at 1.74 Å and 1 Na at 2.40 Å. O3 has 1 H at 1.04 Å, 1 Se at 1.82 Å and 1 Na at 2.37 Å.", "Formation energy: −1.092 eV per atom, from bcc Na (space group Im-3m), H₂ molecules, trigonal Se (space group P3_121) and O₂ molecules.", "Magnetism: no moments survive from a start with parallel spins.", "Band gap (optB86b-vdW): 4.07 eV, indirect, from Γ to a point near k = (0.5, 0.11, 0). The least direct gap is 4.26 eV, at a point near k = (0.5, 0.18, 0). Here k is in the reciprocal axes of the conventional cell."]}, "run_times": {"this_calculation": ["The learned potential PET-MAD, first guess at the structure, which DFT may not use (24 atoms): 14 s on 4 vCPUs (AMD EPYC).", "VASP, optB86b-vdW single point, 2 runs (24 atoms): 43 s (18 k-points, spin-polarised, light settings) and 2.5 min (80 k-points) on 32 vCPUs (Intel Xeon).", "The learned potential PET-OMat, finite-difference Hessian to precondition DFT's relaxation (24 atoms): 14 s on 4 vCPUs (AMD EPYC).", "VASP, optB86b-vdW relaxation (24 atoms, 18 k-points, 6 steps): 2.4 min on 32 vCPUs (Intel Xeon).", "VASP, optB86b-vdW single point with band energies (24 atoms, 36 k-points, bands at 153 k-points): 3.6 min on 32 vCPUs (AMD EPYC).", "Together these used 4.9 vCPU-hours."]}}